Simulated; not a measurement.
{"formula": "Cs2KRuOF5", "space_group": "I4mm", "property": "effective masses", "method": {"name": "r²SCAN without spin–orbit coupling or phonons, as the bare bands' conductivity masses, averaged over each edge's carriers at 300 K", "program": "The DFT code and BoltzTraP2 26.3.1"}, "notes": ["A carrier's mass is the harmonic mean over directions.", "The distance to the next band is the least at one k-point, among the states within 0.1 eV of the edge.", "The masses are averaged over magnetic domains.", "The moments are held in their order, which a real crystal may have lost at 300 K. Another order, even of nearly the same energy, can halve or double a heavy mass.", "Values are capped at 50 mₑ. A heavier mass is only rough, and the interpolation's noise can make it far too light.", "The remaining notes are on the crystal's structure and ground state.", "r²SCAN can choose the wrong magnetic order, or give one to a crystal that really has none."], "caution": "Some of these results are doubtful; see the notes after them.", "structure": {"cell": {"a": 6.453, "c": 9.023}, "sites": [["Cs", "4b", 0, 0.5, 0], ["K", "2a", 0, 0, 0.2486], ["Ru", "2a", 0, 0, 0.7605], ["O", "2a", 0, 0, 0.9569], ["F", "2a", 0, 0, 0.5328], ["F", "8c", 0.2196, 0.2196, 0.7487]], "relaxed_in": "r²SCAN", "starting_structure": "a calculated one from the Open Quantum Materials Database"}, "values": {"electron_mass_mₑ": 21, "electron_masses_by_direction_mₑ": {"in the ab plane": 33, "along c": 12}, "electron_density_of_states_mass_mₑ": 13, "effective_density_of_conduction_states_at_300_K_per_cm3": 1.2e+21, "distance_to_the_next_conduction_band_of_its_spin_eV": 0.0, "hole_mass_mₑ": "over 50", "hole_masses_by_direction_mₑ": {"in the ab plane": "over 50", "along c": "over 50"}, "hole_density_of_states_mass_mₑ": 26, "effective_density_of_valence_states_at_300_K_per_cm3": 3.4e+21, "distance_to_the_next_valence_band_of_its_spin_eV": 0.35}, "ground_state": {"method": "r²SCAN", "program": "dft", "energy_above_hull_meV_per_atom": 0, "magnetic_order": "antiferromagnetic"}, "notes_on_the_results": {"notes": ["Holes: 450 mₑ in the ab plane and 270 along c, with a harmonic mean of 360. Their density-of-states mass, with all bands and valleys, is 26.3 mₑ. At the edge's own wavevector, the next band of its spin lies 0.41 eV lower. Among the states within 0.1 eV of the edge, that vertical distance falls to about 0.35 eV.", "The gap of these bands, 1.59 eV, is well under HSE06's, 3.33, so their edges may be other states than the real ones, or have other shapes.", "The magnetic cell is twice as large as the crystal's primitive cell. That folds the bands, so the next band can be the same one, brought from another wavevector.", "The remaining notes are on the crystal's structure and ground state.", "Without a U, the gap in r²SCAN of a compound with moments on an open d shell can be several times too narrow.", "The ground state leaves out spin–orbit coupling, which is strong on Ru, and can change or remove the moments, and with them the order and any gap."], "on_the_method": {"known_error": "We have no test on magnets or on bands as narrow as its electrons' and holes', whose masses depend strongly on the functional, and whose real carriers often hop as small polarons."}}, "run_times": {"this_property": ["r²SCAN single point with band energies, 4 runs (20 atoms, 96 k-points, spin-polarised): from 30 s (bands at 36 k-points) to 4.5 min (bands at 320 k-points) on 16 vCPUs, summing to 7.6 min.", "BoltzTraP2, band interpolation and Boltzmann transport (20 atoms, 10 bands, 75 irreducible k-points): 5 s on 4 vCPUs (AMD EPYC).", "Together these used 2.0 vCPU-hours."]}}